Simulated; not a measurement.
{"formula": "Mg3PtAl3Ge2", "space_group": "P-62m", "property": "relaxed structure and formation energy", "method": {"name": "r²SCAN", "program": "dft", "known_error": "On alloys and other crystals with few anions or none in our tests, it missed measured formation enthalpies by 0.05 eV per atom and volumes by 1.5% on average. Its competing phases and elements may have used any of our builds. Put on one zero, their energies agreed within 0.13 meV per atom in nine of ten, but about one magnetic run in fifty ended in another state."}, "notes": ["A learned potential took the relaxation's first steps, and DFT finished it. No distortion of lower symmetry was looked for, except any that an order of spins or orbitals brings, so the crystal may be unstable against one.", "The values with spin–orbit coupling rest on a further run, with no atom moved. All the others leave it out.", "The hull is built from a list of measured and predicted phases of these elements, in the same method. Most of those were relaxed by a learned potential and then loosely by DFT, which in a few left the potential's cell as it was.", "In our tests the cohesive energies of 22 transition metals missed by 0.4 eV per atom on average, and a compound carries its elements' errors in proportion.", "The states at the Fermi level are averaged over about 0.1 eV.", "The formation energy is relative to hcp Mg, fcc Pt, fcc Al and diamond Ge.", "Our list of phases has no other structure of this formula, so none was compared."], "values": {"formation_energy_eV_per_atom": -0.5, "energy_above_hull_meV_per_atom": 6, "cohesive_energy_eV_per_atom": 3.76, "band_gap_eV": 0.0, "states_at_fermi_level_per_eV_per_atom": 0.18, "unenhanced_sommerfeld_coefficient_mJ_per_K2_per_mol_of_atoms": 0.43, "density_g_per_cm3": 5.21, "volume_Å3_per_atom": 17.49, "magnetic_order": "none", "formation_energy_with_spin_orbit_eV_per_atom": -0.499, "band_gap_with_spin_orbit_eV": 0.0, "states_at_fermi_level_with_spin_orbit_per_eV_per_atom": 0.18, "dimensions_of_bonding": 3, "is_polar": false, "nearest_neighbours_Å": {"Pt–Al": 2.59, "Al–Ge": 2.61, "Mg–Pt": 2.71}, "neighbours": {"Mg": "1 Pt at 2.71 Å, 4 Ge at 2.87 Å and 6 Al (4 at 3.10 and 2 at 3.11 Å)", "Pt": "6 Al at 2.59 Å and 3 Mg at 2.71 Å", "Al": "2 Pt at 2.59 Å, 2 Ge at 2.61 Å, 2 Al at 2.85 Å and 6 Mg (4 at 3.10 and 2 at 3.11 Å)", "Ge": "3 Al at 2.61 Å and 6 Mg at 2.87 Å"}, "shortest_distances_of_other_pairs_Å": {"Mg–Mg": 3.57, "Ge–Ge": 3.9, "Pt–Pt": 3.99}, "lowest_mixture_of_other_formulas": [{"formula": "Mg2Ge", "space_group": "Fm-3m", "share_of_atoms": 0.5, "formation_energy_eV_per_atom": -0.351, "structure_is_from": "the Materials Project"}, {"formula": "PtAl4Ge", "space_group": "P4/mmm", "share_of_atoms": 0.333, "formation_energy_eV_per_atom": -0.507, "structure_is_by_analogy": true}, {"formula": "PtAl2", "space_group": "Fm-3m", "share_of_atoms": 0.167, "formation_energy_eV_per_atom": -0.966, "structure_is_from": "the Materials Project"}], "energy_above_that_mixture_meV_per_atom": 6}, "structure": {"cell": {"a": 6.752, "c": 3.987}, "sites": [["Mg", "3f", 0.4018, 0, 0], ["Pt", "1a", 0, 0, 0], ["Al", "3g", 0.756, 0, 0.5], ["Ge", "2d", "1/3", "2/3", 0.5]], "relaxed_in": "r²SCAN", "before_relaxation": {"source": "a calculated one from the Alexandria database", "space_group": "P-62m", "cell": {"a": 6.837, "c": 3.977}, "sites": [["Mg", "3f", 0.3994, 0, 0], ["Pt", "1a", 0, 0, 0], ["Al", "3g", 0.7549, 0, 0.5], ["Ge", "2d", "1/3", "2/3", 0.5]]}}, "notes_on_the_results": {"notes": ["The relaxed crystal is itself among the listed phases, one from Alexandria.", "No moments survive from a start with parallel spins."]}, "run_times": {"relaxation_and_ground_state": ["The learned potential PET-MAD, first guess at the structure, which DFT may not use (9 atoms): 12 s on 4 vCPUs (Intel Xeon).", "r²SCAN single point, 4 runs (9 atoms): from 6 s (243 k-points, light settings) to 16 s (243 k-points, spin-polarised, light settings) on 4 vCPUs (AMD EPYC), summing to 48 s.", "r²SCAN relaxation (9 atoms, 324 k-points, 5 steps): 17 s on 4 vCPUs (AMD EPYC).", "r²SCAN relaxation (9 atoms, 768 k-points, 5 steps): 13 s on 16 vCPUs (AMD EPYC).", "r²SCAN single point with band energies (9 atoms, 360 k-points, bands at 144 k-points): 8 s on 16 vCPUs (AMD EPYC).", "r²SCAN single point with density of states (9 atoms, 200 k-points, 1,600-point k-mesh for the density of states): 15 s on 4 vCPUs (AMD EPYC).", "r²SCAN+SOC single point with density of states (9 atoms, 200 k-points, 1,600-point k-mesh for the density of states): 19 s on 16 vCPUs (AMD EPYC).", "Together these used 17 vCPU-minutes."]}}